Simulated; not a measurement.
{"defect": "S in place of As", "passivant": "H", "place": "4.0 Å into the In₀.₅Ga₀.₅As from interface 1, the upper As-terminated (001) face of In₀.₅Ga₀.₅As under Al₂O₃", "stack": "Al₂O₃ on As-terminated In₀.₅Ga₀.₅As(001)", "series": ["H beside an impurity on one As site of In₀.₅Ga₀.₅As (at As85) in a stack of Al₂O₃ on As-terminated In₀.₅Ga₀.₅As(001), by the impurity"], "model": "The clean cell has 247 atoms and is 11.8 × 11.7 Å in the plane. It repeats 20 Å of In₀.₅Ga₀.₅As and 12 Å of amorphous Al₂O₃, with no vacuum. The cell is a periodic stack of 20 Å of In₀.₅Ga₀.₅As(001), at its own r²SCAN lattice in the plane, and 12 Å of amorphous Al₂O₃, of about 3.2 g/cm³. The alloy is ordered, with In and Ga in alternate planes that are normal to the interface. The channel's two faces have 13 As–Al and 4 As–H bonds, and 4 As–As between their own atoms. The film has just enough oxygen to close every shell. The learned potentials NEP89 and PET-MAD melted the film and cooled it over about 110 ps, with restraints that kept the faces' chosen bonds, the layers and a small dipole, and kept it from crystallising. It was chosen from several such quenches for a clean gap and a weak field in the channel, in r²SCAN. r²SCAN made and undid 12 defects in it, to let it settle, and relaxed its atoms and its period. A real interface has many local structures, and this is only one model. Its faces' As was allowed to bond to the film's metal but not to O, which sets a large dipole. Seven As atoms there are threefold. In HSE06 the film's bands, and probably its defects' levels with them, lie 1.7 eV lower against the channel than on a cation-terminated (001) face, and the barrier for electrons is 1.1 eV in place of 2.8. Measured barriers are nearer the latter.", "method": "Plane-wave PAW DFT in our DFT code, with waves that fade out about a cutoff of 510 eV and end at 561, the one k-point (¼, ¼, ¼) and 0.01 eV of Gaussian smearing. The meta-GGA r²SCAN and the screened hybrid HSE06 each relaxed all the atoms, at a fixed lattice. The learned potential PET-MAD, which knows no charge, relaxed 46 starts of the bare defect and 90 with the passivant, and proposed their forms. Rough neutral single points, and then the relaxed states' orbitals, suggested which charges could be stable with the Fermi level between about -0.2 and 1.2 eV on HSE06's scale below. No charge past ±4 was tried, nor past ±2 in a cell that differs from the clean one only by an O atom or an added H. r²SCAN relaxed the likeliest forms, and any that were built by rule, with the charge +1, 0 or −1 when bare and +2, +1 or 0 with the passivant. In each charge that the bare defect or the passivated one held, it also relaxed any new form among the lowest two that another learned potential found from those forms and 32 or more distortions. For the bare and the passivated defect that search had two rounds, whose starts and forms are counted together, repeats included. The second had more and other distortions, and handed up to twice as many forms to r²SCAN. HSE06 relaxed the lowest of them, and further starts. Each charge's lowest state was then solved again with a free spin and a search for lower electronic states. A charge counts only if it stays at the defect, and its periodic images are removed by this study's own solution of Komsa and Pasquarello's model for layered dielectrics. The single points are only of the charges that HSE06 holds. So small a cell can't show a shallow level. A layer's band edges are calculated apart, in the same functional on a k-mesh, and lined up by the potential at its inner atoms. They are the bulk material's, and lack a thin layer's confinement, though a monolayer's are those of the lone sheet. A crystal's have r²SCAN's shift from spin–orbit coupling, which nothing else has, and a glass's lie in the tails of its bands. No energy has vibrations or temperature.", "known_errors": "Against 10 measured activation energies of H₂'s reaction with dangling bonds and of the H's loss, with zero-point terms, HSE06 was 0.35 eV off on average (16% of their size). That missed our marks, but beat predicting no change between like cases. The others' mean misses were: HISS 0.36 eV (17%), r²SCAN 0.39 eV (18%). At the Si and Ge of a channel, its barriers counted from H₂ in the gas were on average 0.33 eV too low (21%), and its energies to free an H atom 0.48 eV too high (18%). Some of the measured barriers count from H₂ dissolved in the oxide, which could move that first error by 0.1 eV (6%) either way. Those are all in Si, SiGe, SiC or SiO₂, and no other material's, passivant's or step's energy was checked. r²SCAN's anharmonic X–H stretches were on average 2.6% from 12 measured ones, some of them on free surfaces. That failed our check, as it did no better between like cases than predicting no change. Against 10 measured levels of dangling bonds at Si and SiC under SiO₂, HSE06 was 0.58 eV off on average (28% of the gap). That failed our check, as it did no better between like cases than predicting no change. On Si its +1/0 levels were on average 0.31 eV too low (28%), and its 0/−1 levels 0.13 eV too high (12%). On SiC those of a C adatom over a second-layer C, which may not be the measured centre, were 2.01 eV too high (62%). Against 46 measured levels of main-group defects in bulk crystals, placed in the middle of such stacks' channels, HSE06 gave a value for 43, and was 0.13 eV off on average (7% of the gap). That missed our marks, but beat predicting no change between like cases. Against 24 measured levels of transition metals placed likewise, HSE06 was 0.18 eV off on average (13% of the gap). That passed our check. Against 9 measured levels in insulators, which are less surely assigned, HSE06 gave a value for 7, and was 0.54 eV off on average (8% of the insulator's calculated gap), mostly too low. That missed our marks, but beat predicting no change between like cases. Against 36 measured valence offsets at insulators, HSE06 was 0.73 eV off on average (36% of their size), mostly too low. That missed our marks, but beat predicting no change between like cases. HSE06's isotropic hyperfine couplings were a median of 22% from 9 measured ones. That missed our marks, but beat predicting no change between like cases. This stack's HSE06 barrier for holes from In₀.₅Ga₀.₅As into amorphous Al₂O₃, as a mean over its interfaces, is 1.17 eV (44%) over one laboratory's measurement. This stack's HSE06 barrier for electrons from the valence edge of In₀.₅Ga₀.₅As into amorphous Al₂O₃, as a mean over its interfaces, is 1.76 eV (52%) under the median of 2 laboratories' measurements. A 4×4 k-mesh moved r²SCAN's formation energies of seven defects by up to 0.03 eV (about 1%) in a stack on Si that is 12 Å wide, and a Si vacancy's by 0.18 eV (about 5%) in one of 11 Å. The search for forms had one round unless the method says two, and it can miss a lower one, above all in a glass. After one round, a harder search put some charge over 0.1 eV lower in r²SCAN in 18 of 70 random defects, by 0.55 eV on average (19% of those formation energies) and up to 1.3. After two, a third round did so in 8 of 50 others, by 0.47 eV on average (23% of those formation energies) and up to 1.0. A state with fewer than two unpaired electrons had our DFT code's light search for lower electronic states, and its standard one lowered none of 180 such states. In 139 defects, VASP's r²SCAN levels on the same structures differed by 0.02 eV on average (0.8% of the first layer's HSE06 gap). In 73 cases drawn at random, a wider search from another seed found a passivated form over 0.1 eV lower in r²SCAN for 21, by up to 3.44 eV (74% of its binding energy). In 69 cases, VASP's r²SCAN binding energy on the same structures differed by 0.03 eV on average (0.5%).", "notes": ["The lone interstitial: In HSE06's charge +1 it brings the new bond As51–H248.", "At a level outside the gap of In₀.₅Ga₀.₅As, one of the two charges would in time give its carrier to those bands. It stays at the defect here, since this thin cell's gap is wider or its own atoms hold it.", "With the passivant: In charge +2 it lies 2.9 Å into the In₀.₅Ga₀.₅As from interface 1, the upper As-terminated (001) face of In₀.₅Ga₀.₅As under Al₂O₃."], "conventions": "Edges, levels and orbitals count from each functional's own valence edge of In₀.₅Ga₀.₅As, where that layer comes nearest to the bare defect, though a lone interstitial inside that layer counts from the edge at its own place. A built-in field makes that edge vary with depth, which moves any energy that changes the charge. A binding energy is what it takes to remove the passivant, and a reaction energy is negative where passivation gives energy off. An energy at an edge or at mid-gap has the Fermi level there in In₀.₅Ga₀.₅As, and each defect in its lowest held charge. Atoms keep their numbers in the clean stack, added ones follow those, and z runs across the layers. Each near atom is at its periodic image nearest the defect, so a bond may cross the cell's edge. An IAO charge is an atom's charge in our DFT code's intrinsic atomic orbitals.", "band_edges_eV": {"HSE06": {"In₀.₅Ga₀.₅As": {"valence": 0.0, "conduction": 0.52}, "amorphous Al₂O₃": {"valence": -4.07, "conduction": 1.37}}, "HISS": {"In₀.₅Ga₀.₅As": {"valence": 0.0, "conduction": 0.84}, "amorphous Al₂O₃": {"valence": -4.67, "conduction": 1.84}}, "TASK": {"In₀.₅Ga₀.₅As": {"valence": 0.0, "conduction": 0.83}, "amorphous Al₂O₃": {"valence": -3.77, "conduction": 2.35}}, "r²SCAN": {"In₀.₅Ga₀.₅As": {"valence": 0.0, "conduction": 0.19}, "amorphous Al₂O₃": {"valence": -3.41, "conduction": 0.96}}, "G₀W₀ from HSE06, in the bulk crystal, on HSE06's scale, with no like correction to the defect's levels": {"known_error": "G₀W₀'s edges aren't shown to be better than the hybrids'. It has no vertex terms or vibrations, its gap of Si is 1.41 eV, or 26% over the 1.12 measured at room temperature, and a start from r²SCAN made seven crystals' gaps 6 to 15% narrower.", "In₀.₅Ga₀.₅As": {"valence": -0.53, "conduction": 0.14}}}, "binding_energy_eV": {"against a free H atom": {"with both in charge +1": {"HSE06": 1.08, "HISS": 1.13, "r²SCAN": 1.17}, "with both in charge 0": {"HSE06": 2.39, "HISS": 2.55, "r²SCAN": 2.45}, "at the valence edge": {"HSE06": 1.78, "HISS": 1.95, "r²SCAN": 1.74}, "at mid-gap": {"HSE06": 1.71, "HISS": 1.87, "r²SCAN": 1.84}, "at the conduction edge": {"HSE06": 1.96, "HISS": 2.29, "r²SCAN": 1.93}}, "against interstitial H, as found at one place 9.1 Å into the In₀.₅Ga₀.₅As": {"at the valence edge, where HSE06 gives that the charge +1": {"HSE06": 0.13, "r²SCAN": 0.21}, "at mid-gap, where HSE06 gives that the charge +1": {"HSE06": 0.31, "r²SCAN": 0.4}, "at the conduction edge, where HSE06 gives that the charge +1": {"HSE06": 0.83, "r²SCAN": 0.59}}}, "reaction_energy_at_mid-gap_eV": {"exchanging atoms with H₂ molecules": {"HSE06": 0.56, "HISS": 0.39, "r²SCAN": 0.5}}, "effect on the gap of In₀.₅Ga₀.₅As": {"bare, it has the charge +1 across the gap, as a fixed charge or an ionised donor; with the passivant, it has a deep level in the gap": ["HSE06", "HISS"], "bare, it has the charge +1 across the gap, as a fixed charge or an ionised donor; with the passivant, it is neutral across the gap": ["TASK", "r²SCAN"]}, "lowest_held_charges_as_the_Fermi_level_rises_through_that_gap": {"bare": {"HSE06": ["+1"], "HISS": ["+1"], "TASK": ["+1"], "r²SCAN": ["+1"]}, "passivated": {"HSE06": ["+2", "0"], "HISS": ["+2", "0"], "TASK": ["0"], "r²SCAN": ["0"]}}, "charge_transition_levels_eV": {"bare": {"+1/0, which are never the lowest together in HSE06": {"HSE06": 0.95, "HISS": 1.09, "TASK": 0.99, "r²SCAN": 0.71}, "+1/−1": {"HSE06": 0.94, "HISS": 1.09, "TASK": 0.99, "r²SCAN": 0.74}, "0/−1, which are never the lowest together in HSE06": {"HSE06": 0.93, "HISS": 1.08, "TASK": 1.0, "r²SCAN": 0.77}}, "passivated": {"+2/+1, which are never the lowest together in HSE06": {"HSE06": 0.7, "HISS": 0.82, "TASK": 0.7, "r²SCAN": 0.47}, "+2/0": {"HSE06": 0.17, "HISS": 0.25, "TASK": 0.0, "r²SCAN": -0.05}, "+1/0, which are never the lowest together in HSE06": {"HSE06": -0.36, "HISS": -0.32, "TASK": -0.71, "r²SCAN": -0.58}}}, "agreement_of_the_functionals": {"spread_of_the_binding_energy_at_mid-gap": "0.16 eV, or 9% of HSE06's binding energy", "all_give_the_reaction_with_the_elements_one_sign": true}, "bare_at_mid-gap_in_HSE06": [{"charge": "+1", "net_spin_moment_mu_B": 0, "atoms": [{"atom": "S248", "bonds_angstrom": {"Ga94": 2.461, "Ga80": 2.506, "In77": 2.694, "In95": 2.818}, "bond_angles_degrees": [101.8, 103.9, 109.4, 109.8, 113.5, 117.4], "iao_charge": -0.24}], "new_bonds_angstrom": {"In77–S248": 2.69, "Ga80–S248": 2.51, "Ga94–S248": 2.46, "In95–S248": 2.82}, "largest_move_of_a_host_atom_angstrom": {"within 5 Å": 0.09, "beyond": 0.15}, "included_correction_for_periodic_images_eV": 0.04}], "passivated_in_HSE06": [{"charge": "+2", "net_spin_moment_mu_B": 0, "atoms": [{"atom": "S248", "bonds_angstrom": {"Ga94": 2.465, "Ga80": 2.511, "In77": 2.708, "In95": 2.838}, "bond_angles_degrees": [97.9, 102.0, 108.7, 111.4, 114.1, 120.3], "iao_charge": -0.24}, {"atom": "H249", "bonds_angstrom": {"As103": 1.521}, "iao_charge": -0.01}, {"atom": "Ga96", "bonds_angstrom": {"As88": 2.403, "As104": 2.43, "As87": 2.46}, "bond_angles_degrees": [111.0, 117.9, 129.9], "iao_charge": 0.17, "iao_charge_in_the_clean_stack": 0.07}, {"atom": "As103", "bonds_angstrom": {"H249": 1.521, "Al171": 2.442, "As100": 2.481, "In95": 2.672}, "bond_angles_degrees": [101.5, 101.5, 104.7, 109.9, 116.5, 121.6], "iao_charge": -0.04, "iao_charge_in_the_clean_stack": -0.18}, {"atom": "Al184", "bonds_angstrom": {"O215": 1.722, "O187": 1.745, "O172": 1.78, "O221": 1.823}, "bond_angles_degrees": [89.2, 91.1, 96.5, 110.9, 127.6, 132.2], "iao_charge": 1.38, "iao_charge_in_the_clean_stack": 1.35}, {"atom": "O214", "bonds_angstrom": {"Al179": 1.792, "Al135": 1.844, "Al113": 1.899}, "bond_angles_degrees": [103.1, 115.8, 124.5], "iao_charge": -0.89, "iao_charge_in_the_clean_stack": -0.86}], "new_bonds_angstrom": {"In77–S248": 2.71, "Ga80–S248": 2.51, "Ga94–S248": 2.46, "In95–S248": 2.84, "As103–H249": 1.52}, "broken_bonds_angstrom": {"Ga96–As103": 3.82, "Al184–O214": 2.65}, "largest_move_of_a_host_atom_angstrom": {"within 5 Å": 0.6, "beyond": 0.24}, "included_correction_for_periodic_images_eV": 0.15}, {"charge": "+1", "net_spin_moment_mu_B": 1, "atoms": [{"atom": "S248", "bonds_angstrom": {"Ga80": 2.435, "In77": 2.616, "Ga94": 2.64, "In95": 2.735}, "bond_angles_degrees": [102.2, 106.0, 106.4, 107.9, 109.9, 123.5], "iao_charge": -0.24}, {"atom": "H249", "bonds_angstrom": {"As103": 1.522}, "iao_charge": -0.01}, {"atom": "Ga94", "bonds_angstrom": {"As101": 2.545, "As86": 2.584, "S248": 2.64, "As102": 2.819}, "bond_angles_degrees": [98.0, 103.1, 107.0, 112.3, 112.3, 121.5], "iao_charge": 0.1, "iao_charge_in_the_clean_stack": 0.15}, {"atom": "Ga96", "bonds_angstrom": {"As88": 2.404, "As104": 2.431, "As87": 2.46}, "bond_angles_degrees": [111.1, 118.3, 129.6], "iao_charge": 0.17, "iao_charge_in_the_clean_stack": 0.07}, {"atom": "As103", "bonds_angstrom": {"H249": 1.522, "Al171": 2.457, "As100": 2.48, "In95": 2.691}, "bond_angles_degrees": [100.8, 101.7, 104.0, 108.5, 116.1, 124.2], "iao_charge": -0.04, "iao_charge_in_the_clean_stack": -0.18}, {"atom": "Al184", "bonds_angstrom": {"O215": 1.722, "O187": 1.743, "O172": 1.777, "O221": 1.828}, "bond_angles_degrees": [89.5, 90.6, 96.5, 109.6, 128.2, 132.1], "iao_charge": 1.38, "iao_charge_in_the_clean_stack": 1.35}, {"atom": "O214", "bonds_angstrom": {"Al179": 1.791, "Al135": 1.848, "Al113": 1.905}, "bond_angles_degrees": [102.7, 116.5, 124.4], "iao_charge": -0.89, "iao_charge_in_the_clean_stack": -0.86}], "new_bonds_angstrom": {"In77–S248": 2.62, "Ga80–S248": 2.44, "Ga94–S248": 2.64, "In95–S248": 2.73, "As103–H249": 1.52}, "broken_bonds_angstrom": {"Ga96–As103": 3.82, "Al184–O214": 2.65}, "largest_move_of_a_host_atom_angstrom": {"within 5 Å": 0.64, "beyond": 0.24}, "hirshfeld_spins": {"Ga94": 0.26, "As102": 0.12, "As86": 0.11, "S248": 0.07}, "hyperfine_couplings_MHz": [{"atom": "Ga94", "isotope": "Ga-69", "isotropic": 3757.2, "principal_values": [3732.2, 3735.6, 3803.7]}, {"atom": "As102", "isotope": "As-75", "isotropic": 656.7, "principal_values": [632.4, 634.9, 702.8]}, {"atom": "As86", "isotope": "As-75", "isotropic": 438.2, "principal_values": [404.7, 410.6, 499.3]}, {"atom": "As101", "isotope": "As-75", "isotropic": 89.4, "principal_values": [73.2, 74.6, 120.6]}], "localised_orbitals": [{"eV": 0.34, "spin": "up", "filling": 1.0, "share_on_the_near_atoms": 0.4, "largest_shares": {"Ga94": 0.24, "As102": 0.11, "As86": 0.11, "S248": 0.08}}], "included_correction_for_periodic_images_eV": 0.04}, {"charge": "0", "net_spin_moment_mu_B": 0, "atoms": [{"atom": "S248", "bonds_angstrom": {"Ga80": 2.442, "Ga94": 2.458, "In77": 2.583, "In95": 2.841}, "bond_angles_degrees": [101.4, 104.7, 109.0, 111.3, 112.4, 117.2], "iao_charge": -0.24}, {"atom": "H249", "bonds_angstrom": {"Ga94": 1.559}, "iao_charge": -0.14}, {"atom": "Ga94", "bonds_angstrom": {"H249": 1.559, "S248": 2.458, "As86": 2.477, "As101": 2.5}, "bond_angles_degrees": [90.0, 99.7, 100.8, 108.2, 125.3, 136.5], "iao_charge": 0.23, "iao_charge_in_the_clean_stack": 0.15}, {"atom": "As102", "bonds_angstrom": {"Al162": 2.376, "Al114": 2.38, "In91": 2.607}, "bond_angles_degrees": [97.4, 102.1, 123.5], "iao_charge": -0.44, "iao_charge_in_the_clean_stack": -0.33}, {"atom": "Al155", "bonds_angstrom": {"O226": 1.736, "O243": 1.762, "O174": 1.764, "O139": 1.825}, "bond_angles_degrees": [91.6, 106.8, 107.2, 114.1, 116.9, 119.8], "iao_charge": 1.37, "iao_charge_in_the_clean_stack": 1.34}, {"atom": "O164", "bonds_angstrom": {"Al235": 1.687, "Al192": 1.693}, "bond_angles_degrees": [122.2], "iao_charge": -0.95, "iao_charge_in_the_clean_stack": -0.92}, {"atom": "Al184", "bonds_angstrom": {"O215": 1.72, "O187": 1.734, "O172": 1.77, "O221": 1.821}, "bond_angles_degrees": [89.5, 90.8, 96.6, 109.8, 129.3, 130.5], "iao_charge": 1.38, "iao_charge_in_the_clean_stack": 1.35}, {"atom": "O214", "bonds_angstrom": {"Al179": 1.788, "Al135": 1.845, "Al113": 1.908}, "bond_angles_degrees": [102.1, 117.0, 124.6], "iao_charge": -0.89, "iao_charge_in_the_clean_stack": -0.86}], "new_bonds_angstrom": {"In77–S248": 2.58, "Ga80–S248": 2.44, "Ga94–S248": 2.46, "Ga94–H249": 1.56, "In95–S248": 2.84, "Al189–O198": 2.22}, "broken_bonds_angstrom": {"Ga94–As102": 3.44, "Al155–O164": 2.78, "Al184–O214": 2.69}, "largest_move_of_a_host_atom_angstrom": {"within 5 Å": 0.55, "beyond": 0.48}, "included_correction_for_periodic_images_eV": 0.0, "near_atoms_angstrom": {"H249": [1.32, -0.15, 0.6], "S248": [-1.32, 0.15, -0.6], "Ga94": [0.28, -1.31, 0.58], "Ga80": [0.17, 1.46, -2.02], "As88": [1.49, 2.83, -0.48], "As86": [1.65, -3.08, -0.48], "In95": [-3.0, 1.58, 1.19], "In91": [3.03, 1.55, 1.23], "As101": [-0.98, -2.64, 2.27], "As102": [1.69, 0.46, 3.18], "As70": [1.61, -0.05, -3.34], "In77": [-2.77, -1.47, -2.0], "In73": [3.23, -1.47, -1.8], "H106": [0.15, -3.66, 2.27], "As98": [-3.82, -0.65, 2.29], "As69": [-1.08, -2.87, -3.42], "As71": [-1.17, 2.99, -3.39], "As81": [4.73, 0.02, -0.23], "Al114": [0.43, 1.7, 4.76], "As66": [-4.38, 0.03, -3.39], "Al162": [3.43, -0.24, 4.64], "Al135": [-5.25, -0.14, 4.08], "Al179": [-3.84, -2.17, 5.44], "Al113": [5.08, -3.04, 4.65], "O214": [-5.52, -1.66, 5.08], "O139": [2.17, -3.1, 6.89], "O172": [-3.95, -1.43, 7.15], "O243": [0.83, -5.83, 6.55], "Al155": [1.48, -4.61, 7.65], "O215": [5.62, 0.74, 7.23], "Al184": [-5.52, -0.78, 7.62], "O187": [4.85, -1.58, 8.04], "O226": [0.18, -4.1, 8.68], "Al192": [0.46, 3.52, 9.41], "O174": [3.04, -5.03, 8.36], "O221": [-5.03, -0.79, 9.37], "O164": [0.71, 5.19, 9.49], "Al235": [-0.56, -5.46, 9.63]}}], "hydrogen's_vibrations_in_r²SCAN": {"charge": "0", "stretches_with_only_that_bond's_atoms_moving_per_cm": [{"bond": "Ga94–H249", "length_angstrom": 1.553, "with_H": {"harmonic": 1889, "anharmonic_fundamental": 1809}, "with_D": {"harmonic": 1345, "anharmonic_fundamental": 1305}}], "harmonic_modes_of_its_H_with_all_other_atoms_held_per_cm": [575, 619, 1884], "their_zero_point_energy_eV": {"H": 0.191, "D": 0.135}}, "higher_forms_with_the_passivant": {"charge +2": {"r²SCAN": [{"eV_higher": 0.34, "net_spin_moment_mu_B": 0, "new_bonds_angstrom": {"In77–S248": 2.71, "Ga80–S248": 2.55, "Ga94–S248": 2.5, "In95–S248": 2.68, "In95–H249": 2.07, "As103–H249": 1.54}, "broken_bonds_angstrom": {"In95–As103": 3.54, "Al184–O214": 2.65}}, {"eV_higher": 0.41, "net_spin_moment_mu_B": 0, "new_bonds_angstrom": {"In77–S248": 2.71, "Ga80–S248": 2.49, "As88–H249": 1.53, "In91–H249": 2.07, "Ga94–S248": 2.46, "In95–S248": 2.8}, "broken_bonds_angstrom": {"As88–In91": 3.47, "Al184–O214": 2.63}}, {"eV_higher": 0.52, "net_spin_moment_mu_B": 0, "new_bonds_angstrom": {"In77–S248": 2.84, "Ga94–S248": 2.47, "In95–S248": 2.85, "S248–H249": 1.36}, "broken_bonds_angstrom": {"Al184–O214": 2.58}}, {"eV_higher": 0.55, "net_spin_moment_mu_B": 0, "new_bonds_angstrom": {"In77–S248": 2.89, "Ga80–S248": 2.59, "Ga94–S248": 2.55, "S248–H249": 1.35}, "broken_bonds_angstrom": {"Al184–O214": 2.63}}, {"eV_higher": 0.64, "net_spin_moment_mu_B": 0, "new_bonds_angstrom": {"In77–S248": 2.66, "Ga80–S248": 2.49, "As88–H249": 1.52, "Ga94–S248": 2.48, "In95–S248": 2.82}, "broken_bonds_angstrom": {"In75–As88": 3.39, "Al184–O214": 2.62}}]}, "charge +1": {"HSE06": [{"eV_higher": 0.13, "net_spin_moment_mu_B": 1, "new_bonds_angstrom": {"In77–S248": 2.68, "Ga80–S248": 2.49, "Ga94–S248": 2.44, "Ga96–H249": 1.66}, "broken_bonds_angstrom": {"Ga96–As103": 3.46, "Al184–O214": 2.5}}], "r²SCAN": [{"eV_higher": 0.06, "net_spin_moment_mu_B": 1, "new_bonds_angstrom": {"In77–S248": 2.69, "Ga80–S248": 2.5, "Ga94–S248": 2.45, "Ga96–H249": 1.65}, "broken_bonds_angstrom": {"Ga96–As103": 3.46, "Al184–O214": 2.52}}, {"eV_higher": 0.36, "net_spin_moment_mu_B": 1, "new_bonds_angstrom": {"In77–S248": 2.62, "Ga80–S248": 2.42, "As88–H249": 1.55, "Ga94–S248": 2.62, "In95–S248": 2.74, "Ga96–H249": 1.93}, "broken_bonds_angstrom": {"As88–Ga96": 3.36, "Al184–O214": 2.64}}]}, "charge 0": {"HSE06": [{"eV_higher": 0.15, "net_spin_moment_mu_B": 0, "new_bonds_angstrom": {"In77–S248": 2.5, "Ga80–S248": 2.34, "Ga94–H249": 1.54, "In95–S248": 2.6}, "broken_bonds_angstrom": {"Al184–O214": 2.5}}], "r²SCAN": [{"eV_higher": 0.16, "net_spin_moment_mu_B": 0, "new_bonds_angstrom": {"In77–S248": 2.51, "Ga80–S248": 2.33, "Ga94–H249": 1.53, "In95–S248": 2.6}, "broken_bonds_angstrom": {"Al184–O214": 2.52}}, {"eV_higher": 0.45, "net_spin_moment_mu_B": 0, "new_bonds_angstrom": {"In77–S248": 2.63, "Ga80–S248": 2.44, "Ga94–S248": 2.46, "Ga94–H249": 1.59, "In95–S248": 2.81}, "broken_bonds_angstrom": {"As86–Ga94": 3.56}}, {"eV_higher": 0.57, "net_spin_moment_mu_B": 0, "new_bonds_angstrom": {"In77–S248": 2.71, "Ga80–S248": 2.45, "As88–H249": 1.52, "Ga94–S248": 2.48, "In95–S248": 2.87, "As104–Al225": 2.75, "Al166–O209": 2.19}, "broken_bonds_angstrom": {"As88–Ga96": 3.64, "As99–As104": 3.84, "Al155–O164": 3.0, "Al184–O214": 2.7}}, {"eV_higher": 0.72, "net_spin_moment_mu_B": 0, "new_bonds_angstrom": {"In77–S248": 2.65, "Ga80–S248": 2.44, "Ga94–S248": 2.41, "Ga96–H249": 1.58}, "broken_bonds_angstrom": {"Ga96–As103": 3.26}}, {"eV_higher": 1.13, "net_spin_moment_mu_B": 0, "new_bonds_angstrom": {"In77–S248": 2.57, "Ga80–S248": 2.4, "In95–S248": 2.68, "As103–H249": 1.53, "Al189–O198": 2.25}, "broken_bonds_angstrom": {"Ga96–As103": 3.78, "Al155–O164": 2.83, "Al184–O214": 2.74}}, {"eV_higher": 1.6, "net_spin_moment_mu_B": 0, "new_bonds_angstrom": {"Ga80–S248": 2.63, "Ga94–S248": 2.44, "In95–S248": 2.75, "S248–H249": 1.39}}]}}, "run_times": ["r²SCAN relaxation in our DFT code, 24 runs (247 to 248 atoms): 112 to 708 s each on 16 vCPUs (AMD EPYC).", "search of the defect's forms with the learned potential PET-MAD, 6 runs (247 to 248 atoms): 190 to 536 s each on 16 vCPUs (AMD EPYC, Intel Xeon).", "r²SCAN single point with a search for lower states in our DFT code, 4 runs (247 to 248 atoms): 107 to 153 s each on 32 vCPUs (AMD EPYC).", "r²SCAN rough single points on the proposed forms in our DFT code, 17 runs (247 to 248 atoms): 58 to 510 s each on 16 vCPUs (AMD EPYC, AMD EPYC 9755, Intel Xeon, Intel Xeon 6975P-C, Intel Xeon Platinum 8259CL).", "r²SCAN relaxation in our DFT code, 40 runs (247 to 248 atoms): 14 to 52 s each on one H100.", "relaxations with a learned potential, and not DFT, 18 runs (247 to 248 atoms): 5 to 11 s each on one shared H100.", "r²SCAN single point with a search for lower states in our DFT code, 6 runs (247 to 248 atoms): 15 to 27 s each on one H100.", "HSE06 relaxation in our DFT code, 5 runs (247 to 248 atoms): 231 to 503 s each on 32 vCPUs (AMD EPYC).", "HSE06 single point with a search for lower states in our DFT code, 4 runs (247 to 248 atoms): 51 to 55 s each on one H200.", "HSE06 relaxation in our DFT code, 8 runs (247 to 248 atoms): 20 to 46 s each on one H100.", "HSE06 single point with a search for lower states in our DFT code, 6 runs (247 to 248 atoms): 53 to 63 s each on one H100.", "HISS single point with a search for lower states in our DFT code, 6 runs (247 to 248 atoms): 70 to 104 s each on one H100.", "HISS single point with a search for lower states in our DFT code (247 atoms): 81 s on one H200.", "TASK single point with a search for lower states in our DFT code, 6 runs (247 to 248 atoms): 15 to 21 s each on one H100.", "TASK single point with a search for lower states in our DFT code (247 atoms): 102 s on 32 vCPUs (AMD EPYC).", "r²SCAN displacements of hydrogen in our DFT code (248 atoms): 982 s on 16 vCPUs (Intel Xeon 6975P-C)."]}